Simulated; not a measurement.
{"series": "Pt through sheets with one metal vacancy", "what_changes": "the sheet", "about": "These values are gathered from the members' own records, and the series may have further members that aren't given here. A pair of members is compared in the methods that have both. The methods disagree on it if two put it in opposite orders, each by more than any stated margin, and it's otherwise too close to tell if one is within that margin. Signs are counted likewise. A percentage is null where the mean size is within the margin. Agreement between methods doesn't show that they're right.", "quantities": [{"quantity": "the barrier for one neutral atom to pass through, from where it lands on the upper face (0 where it falls into the opening; a low one can hide a deep trap, as it leaves out the energy to get away), in eV", "methods_and_checks": ["Plane-wave PAW DFT in our DFT code, on a neutral, free-standing sheet. r²SCAN+rVV10 (in TaS₂ and NbS₂, rev-vdW-DF2) relaxed the minima and paths, which the learned potential PET-MAD-S 1.6 proposed, and the other functionals are single points at its structures. The barriers are unchecked, as we found no measured one for a metal's passage through a known opening. Against related measurements, mostly on supported sheets or bulk crystals, r²SCAN+rVV10 missed two of our marks. Taking a top under the free atom's energy plus 0.3 eV as passable, it gave 4 of 5 reported outcomes (3 of them inferred with DFT's help), but not the only one that was blocked, Au at bilayer silica. For K on graphene it gave a binding 46% (0.46 eV) stronger, and a height just over 7% lower, than those on graphite, against marks of 25% and 7%. It met our marks on 6 bond lengths in graphene's holes (1.2% off on average; 4 are EXAFS fits of N-doped carbon powders) and on adatoms' sites and magnetism (5 of 6 right, but not Co's site). The search can miss a lower path or minimum. A second one, with other random starts and twice the effort, moved 5 of 58 random cases' barriers by over 0.1 eV: one down by 0.4 eV (53%), and four up by 8 to 14%. Another learned potential led DFT to a barrier over 0.1 eV lower in 2 of 27 (by 4 to 5%), and to such a deeper minimum in 1 of 28 (by 7% of its binding). Cells about twice as large moved 10 barriers by 0.05 eV on average (1.5% of their mean, but 45% of the smallest), and their binding energies by up to 7%, though the cases that depend most on the k-mesh weren't among them. In 4 cases VASP, on the same structures, differed by up to 0.02 eV in the barrier (at most 8%) and up to 0.13 eV in the binding energy (29% of that one)."], "members": [{"member": "monolayer 1H-MoSe₂", "note": "In r²SCAN+rVV10 the opening holds the atom 5.4 eV more tightly than the perfect sheet does, so getting away costs more than passing.", "r²SCAN+rVV10": 0.18, "HSE06+rVV10": 0.21, "rev-vdW-DF2": 0.14, "RPBE": 0.16}, {"member": "monolayer 1H-MoS₂", "note": "From above the atom can stop at a height of 0.5 Å, but a way that never rises more than 0.1 eV above that leads on to a minimum that is 0.86 eV lower, in r²SCAN+rVV10 on the coarser k-mesh. So that minimum is taken as the landing. In r²SCAN+rVV10 the opening holds the atom 5.6 eV more tightly than the perfect sheet does, so getting away costs more than passing.", "r²SCAN+rVV10": 0.15, "HSE06+rVV10": 0.16, "rev-vdW-DF2": 0.11, "RPBE": 0.13}, {"member": "monolayer 1H-MoTe₂", "note": "From above the atom relaxes as far as it does from below, so no barrier was found on the way in. What holds it back is the depth of its minimum. Another drop stopped further out, at a height of 2.3 Å and 3.1 eV higher in r²SCAN+rVV10, and the hop in from there wasn't climbed. In r²SCAN+rVV10 the opening holds the atom 4.3 eV more tightly than the perfect sheet does, so getting away costs more than passing.", "r²SCAN+rVV10": 0.0}, {"member": "monolayer 1H-TaS₂", "note": "A trap lies on the path, out of which the atom has to climb about 0.3 eV in rev-vdW-DF2, more than the barrier from above. In rev-vdW-DF2 the opening holds the atom 4.9 eV more tightly than the perfect sheet does, so getting away costs more than passing.", "rev-vdW-DF2": 0.08, "r²SCAN+rVV10": 0.09, "RPBE": 0.1}, {"member": "monolayer 1H-WSe₂", "note": "In r²SCAN+rVV10 the opening holds the atom 5.4 eV more tightly than the perfect sheet does, so getting away costs more than passing.", "r²SCAN+rVV10": 0.13, "HSE06+rVV10": 0.15, "rev-vdW-DF2": 0.11, "RPBE": 0.12}, {"member": "monolayer 1T-PtSe₂", "note": "A trap lies on the path, out of which the atom has to climb about 2.2 eV in r²SCAN+rVV10, more than the barrier from above. On the way from below the atom meets a trap, out of which it has to climb about 2.8 eV in r²SCAN+rVV10, more than the barrier from that side. A negative barrier means that those single points put the top's structure under the landing's, so that they show no barrier at that structure. The finer k-mesh moved r²SCAN+rVV10's binding energy from 9.20 to 9.64 eV, so it probably depends on the cell's size too.", "r²SCAN+rVV10": 0.04, "HSE06+rVV10": -0.02, "rev-vdW-DF2": 0.08, "RPBE": 0.08}], "agreement": {"margin": 0.1, "all methods": {"on_each_member's_sign": {"agree": 3, "disagree": 0, "too_close_to_tell": 2}, "on_each_pair's_order": {"agree": 0, "disagree": 0, "too_close_to_tell": 10}}, "rev-vdW-DF2 against r²SCAN+rVV10": {"on_each_member's_sign": {"agree": 3, "disagree": 0, "too_close_to_tell": 2}, "on_each_pair's_order": {"agree": 0, "disagree": 0, "too_close_to_tell": 10}, "mean_difference": -0.014, "mean_absolute_difference_as_percent_of_the_mean_size": 25.4, "mean_absolute_difference_in_changes_between_members_as_percent_of_their_mean_size": null}, "RPBE against r²SCAN+rVV10": {"on_each_member's_sign": {"agree": 3, "disagree": 0, "too_close_to_tell": 2}, "on_each_pair's_order": {"agree": 0, "disagree": 0, "too_close_to_tell": 10}, "mean_difference": 0.0, "mean_absolute_difference_as_percent_of_the_mean_size": 16.9, "mean_absolute_difference_in_changes_between_members_as_percent_of_their_mean_size": null}, "HSE06+rVV10 against r²SCAN+rVV10": {"on_each_member's_sign": {"agree": 3, "disagree": 0, "too_close_to_tell": 1}, "on_each_pair's_order": {"agree": 2, "disagree": 0, "too_close_to_tell": 4}, "mean_difference": 0.0, "mean_absolute_difference_as_percent_of_the_mean_size": 24.0, "mean_absolute_difference_in_changes_between_members_as_percent_of_their_mean_size": null}}}, {"quantity": "the atom's binding energy in the deepest minimum that was found at the opening with the sheet's atoms in their places, from the free atom (positive where it binds), in eV", "methods_and_checks": ["Plane-wave PAW DFT in our DFT code, on a neutral, free-standing sheet. r²SCAN+rVV10 (in TaS₂ and NbS₂, rev-vdW-DF2) relaxed the minima and paths, which the learned potential PET-MAD-S 1.6 proposed, and the other functionals are single points at its structures. The barriers are unchecked, as we found no measured one for a metal's passage through a known opening. Against related measurements, mostly on supported sheets or bulk crystals, r²SCAN+rVV10 missed two of our marks. Taking a top under the free atom's energy plus 0.3 eV as passable, it gave 4 of 5 reported outcomes (3 of them inferred with DFT's help), but not the only one that was blocked, Au at bilayer silica. For K on graphene it gave a binding 46% (0.46 eV) stronger, and a height just over 7% lower, than those on graphite, against marks of 25% and 7%. It met our marks on 6 bond lengths in graphene's holes (1.2% off on average; 4 are EXAFS fits of N-doped carbon powders) and on adatoms' sites and magnetism (5 of 6 right, but not Co's site). The search can miss a lower path or minimum. A second one, with other random starts and twice the effort, moved 5 of 58 random cases' barriers by over 0.1 eV: one down by 0.4 eV (53%), and four up by 8 to 14%. Another learned potential led DFT to a barrier over 0.1 eV lower in 2 of 27 (by 4 to 5%), and to such a deeper minimum in 1 of 28 (by 7% of its binding). Cells about twice as large moved 10 barriers by 0.05 eV on average (1.5% of their mean, but 45% of the smallest), and their binding energies by up to 7%, though the cases that depend most on the k-mesh weren't among them. In 4 cases VASP, on the same structures, differed by up to 0.02 eV in the barrier (at most 8%) and up to 0.13 eV in the binding energy (29% of that one)."], "members": [{"member": "monolayer 1H-MoSe₂", "r²SCAN+rVV10": 8.38, "HSE06+rVV10": 8.51, "rev-vdW-DF2": 7.94, "RPBE": 6.74}, {"member": "monolayer 1H-MoS₂", "r²SCAN+rVV10": 8.67, "HSE06+rVV10": 9.0, "rev-vdW-DF2": 8.16, "RPBE": 6.91}, {"member": "monolayer 1H-MoTe₂", "r²SCAN+rVV10": 7.98, "HSE06+rVV10": 8.22, "rev-vdW-DF2": 7.61, "RPBE": 6.46}, {"member": "monolayer 1H-TaS₂", "rev-vdW-DF2": 8.9, "r²SCAN+rVV10": 9.17, "RPBE": 7.78}, {"member": "monolayer 1H-WSe₂", "r²SCAN+rVV10": 8.11, "HSE06+rVV10": 8.35, "rev-vdW-DF2": 7.61, "RPBE": 6.41}, {"member": "monolayer 1T-PtSe₂", "note": "The finer k-mesh moved r²SCAN+rVV10's binding energy from 9.20 to 9.64 eV, so it probably depends on the cell's size too.", "r²SCAN+rVV10": 9.64, "HSE06+rVV10": 9.58, "rev-vdW-DF2": 8.82, "RPBE": 7.75}], "agreement": {"margin": 0.1, "all methods": {"on_each_member's_sign": {"agree": 6, "disagree": 0}, "on_each_pair's_order": {"agree": 13, "disagree": 0, "too_close_to_tell": 2}}, "rev-vdW-DF2 against r²SCAN+rVV10": {"on_each_member's_sign": {"agree": 6, "disagree": 0}, "on_each_pair's_order": {"agree": 13, "disagree": 0, "too_close_to_tell": 2}, "mean_difference": -0.485, "mean_absolute_difference_as_percent_of_the_mean_size": 5.6, "mean_absolute_difference_in_changes_between_members_as_percent_of_their_mean_size": 27.4}, "RPBE against r²SCAN+rVV10": {"on_each_member's_sign": {"agree": 6, "disagree": 0}, "on_each_pair's_order": {"agree": 13, "disagree": 0, "too_close_to_tell": 2}, "mean_difference": -1.65, "mean_absolute_difference_as_percent_of_the_mean_size": 19.1, "mean_absolute_difference_in_changes_between_members_as_percent_of_their_mean_size": 27.9}, "HSE06+rVV10 against r²SCAN+rVV10": {"on_each_member's_sign": {"agree": 5, "disagree": 0}, "on_each_pair's_order": {"agree": 10, "disagree": 0}, "mean_difference": 0.176, "mean_absolute_difference_as_percent_of_the_mean_size": 2.3, "mean_absolute_difference_in_changes_between_members_as_percent_of_their_mean_size": 22.9}}}]}